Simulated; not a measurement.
{"formula": "Gd2MgTiO6", "space_group": "P2_1/c", "property": "electric field gradients and quadrupole couplings", "method": {"name": "r²SCAN", "program": "dft", "known_error": "In our tests on 74 crystals, none a known magnet or with a U, 83 quadrupole couplings lay typically 10% from the measured ones, but small ones can be far off, and in four salts with nearly degenerate d orbitals Fe's Mössbauer splittings were mostly 1.6 to 3 times too large."}, "notes": ["The gradients are for atoms at rest. Vzz is the tensor's principal value of largest size. A coupling is the size of eQVzz/h, for the isotope's tabulated quadrupole moment Q (Stone, IAEA, INDC(NDS)-0833, 2021). A site's number counts its element's sites in the structure's order.", "Spin–orbit coupling is left out, which can move the gradients at and beside Gd. In our tests it moved some heavy elements' by next to nothing, and Bi's in Bi₂Se₃ by over half.", "The gradient at Gd is less sure than the known error says: in our tests on three metals, Gd's was 0.4 to 1.6 times the measured one.", "The gradients are those of the magnetic state, whose order, uneven filling of the orbitals or slight distortion can give a site a gradient or an asymmetry that the structure's symmetry forbids. Where it makes a site's atoms differ, the largest is given. An NQR line leaves out the hyperfine field of that order, which would split it.", "The remaining notes are on the crystal's structure and ground state.", "In a wide-gap oxide of Ti, V, Nb, Ta, Mo or W, the gap in r²SCAN is typically 0 to 15% below the measured edge of absorption, by our tests.", "r²SCAN can choose the wrong magnetic order, or give one to a crystal that really has none."], "caution": "Some of these results are doubtful; see the notes after them.", "values": {"sites": {"Gd": {"Vzz_1e21_V_per_m2": -14.6, "asymmetry": 0.28, "isotope": "155Gd", "quadrupole_coupling_size_MHz": 447, "highest_NQR_line_MHz": 226}, "Mg": {"Vzz_1e21_V_per_m2": 0.29, "asymmetry": 0.66, "isotope": "25Mg", "quadrupole_coupling_size_MHz": 1.42, "highest_NQR_line_MHz": 0.397}, "Ti": {"Vzz_1e21_V_per_m2": 1.2, "asymmetry": 0.91, "Vzz_axis": "towards a neighbouring O", "isotope": "49Ti", "quadrupole_coupling_size_MHz": 7.15, "highest_NQR_line_MHz": 1.4}, "O1": {"Vzz_1e21_V_per_m2": -1.6, "asymmetry": 0.94, "isotope": "17O", "quadrupole_coupling_size_MHz": 0.992, "highest_NQR_line_MHz": 0.265}, "O2": {"Vzz_1e21_V_per_m2": -2.07, "asymmetry": 0.35, "isotope": "17O", "quadrupole_coupling_size_MHz": 1.28, "highest_NQR_line_MHz": 0.375}, "O3": {"Vzz_1e21_V_per_m2": -0.86, "asymmetry": 0.45, "isotope": "17O", "quadrupole_coupling_size_MHz": 0.531, "highest_NQR_line_MHz": 0.153}}}, "structure": {"cell": {"a": 5.354, "b": 5.606, "c": 9.35, "beta": 124.75}, "sites": [["Gd", "4e", 0.2332, 0.0617, 0.7487], ["Mg", "2a", 0, 0, 0], ["Ti", "2d", 0.5, 0, 0.5], ["O", "4e", 0.1529, 0.1915, 0.4482], ["O", "4e", 0.2543, 0.707, 0.4436], ["O", "4e", 0.3605, 0.0359, 0.2566]], "relaxed_in": "r²SCAN", "starting_structure": "a calculated one from the Open Quantum Materials Database"}, "ground_state": {"method": "r²SCAN", "program": "dft", "energy_above_hull_meV_per_atom": 0, "magnetic_order": "antiferromagnetic"}, "notes_on_the_results": {"notes": ["Where the asymmetry is near 1, Vzz's sign and axis say little."]}, "run_times": {"this_property": ["r²SCAN single point with electric field gradients (20 atoms, 180 k-points, spin-polarised): 82 s on 16 vCPUs (Intel Xeon)."]}}